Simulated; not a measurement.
{"formula": "Ti8VSb2", "space_group": "Immm", "property": "Mössbauer parameters", "of": {"nucleus": "121Sb"}, "method": {"name": "r²SCAN", "program": "dft", "known_error": "In our tests its isomer shifts missed 16 measured ones by 0.5 mm/s on average, and its quadrupole couplings missed 83 measured ones of various elements, three of them Sb's, by 10% in the median."}, "notes": ["The parameters are for atoms at rest. Velocities are for the γ ray of 37.13 keV. The coupling is eQVzz, for the ground level's tabulated quadrupole moment Q of −543 mb (Stone, IAEA, INDC(NDS)-0833, 2021).", "The hyperfine field rests on the calculated magnetic order, leaves out its orbital and dipolar parts, and isn't given as a value. At Sb in Pd₂MnSb it was 15% too large (Phys. Rev. C 13, OSTI 7362589).", "The isomer shift is against InSb, from the density at the nucleus by a straight line that is fitted to the measured shifts of 16 sites. In our tests that line put InSb itself at +0.47 mm/s, and not at zero. How well it ranks similar crystals hasn't been tested.", "Spin–orbit coupling is left out, which can move the gradients at and beside Sb. In our tests it moved some heavy elements' by next to nothing, and Bi's in Bi₂Se₃ by over half.", "The gradients are those of the magnetic state, whose order, uneven filling of the orbitals or slight distortion can give a site a gradient or an asymmetry that the structure's symmetry forbids.", "The remaining notes are on the crystal's structure and ground state.", "r²SCAN can give a metal moments that are too large, or that the real one lacks, and can choose the wrong order."], "structure": {"cell": {"a": 4.709, "b": 6.238, "c": 13.158}, "sites": [["Ti", "4g", 0, 0.2564, 0], ["Ti", "4i", 0, 0, 0.1679], ["Ti", "8l", 0, 0.2316, 0.3678], ["V", "2b", 0, 0.5, 0.5], ["Sb", "4j", 0.5, 0, 0.3123]], "relaxed_in": "r²SCAN", "starting_structure": "a calculated one from the Alexandria database"}, "values": {"sites": {"Sb": {"isomer_shift_mm_per_s": 2.76, "quadrupole_coupling_mm_per_s": -2.26, "Vzz_1e21_V_per_m2": 5.16, "asymmetry": 0.68, "Vzz_axis": "along b (towards a neighbouring Ti)", "contact_hyperfine_field_T": null}}}, "ground_state": {"method": "r²SCAN", "program": "dft", "energy_above_hull_meV_per_atom": 79, "magnetic_order": "antiferromagnetic"}, "notes_on_the_results": {"notes": ["At Sb the calculation gives a contact hyperfine field of size 1.8 T.", "By Löwdin's projections, Sb's valence shell holds 1.52 s and 3.95 p electrons, of which the p orbital along the axis of Vzz holds 1.29 electrons, and the two across it 1.33 each on average. These counts move charge from anions to cations, so they compare only between sites with like neighbours, and to about 0.03 electron. In our tests an imbalance of under 0.2 electron followed the gradient poorly. In a few test crystals an s electron was worth about −19 mm/s of shift, and a p electron +1."]}, "run_times": {"this_property": ["r²SCAN single point with electric field gradients, 2 runs (22 atoms, spin-polarised): 85 s (504 k-points) and 1.8 min (240 k-points) on 16 vCPUs.", "r²SCAN single point (22 atoms, 240 k-points, spin-polarised): 81 s on 16 vCPUs (AMD EPYC).", "Together these used 73 vCPU-minutes."]}}